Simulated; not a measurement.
{"formula": "RbBaVS4", "space_group": "P2_1/m", "property": "refractive index and optical absorption", "method": {"name": "r²SCAN+rVV10 by independent particles, moved to HSE06's gap, without excitons, local fields, phonons or spin–orbit coupling", "program": "dft", "known_error": "In our tests on 54 crystals with direct gaps over 1.2 eV, it missed the refractive index measured below the gap by 3% on average, while Abbe numbers were about a quarter too high, and absorption near the edge was often only half the measured."}, "notes": ["The onsets share the error of HSE06's gap. We have no test on such crystals, and in our tests on other compounds of early transition metals HSE06 was usually wider than the measured gap, mostly an edge of absorption, by 0.4 to 1.0 eV.", "Coordinates of k are in the reciprocal axes of the conventional cell.", "The remaining notes are on the crystal's structure and ground state.", "The gap in r²SCAN+rVV10 is typically 20 to 30% too narrow, by our tests."], "values": {"refractive_index_at_long_wavelengths": 2.3, "electronic_permittivity": 5.27, "refractive_index_at_589_nm": 2.52, "refractive_index_at_589_nm_by_polarisation": {"at 33° from c": 2.4, "at 14° from a": 2.57, "along b": 2.58}, "birefringence_at_long_wavelengths": 0.115, "birefringence_at_589_nm": 0.178, "abbe_number": null, "onset_of_direct_absorption_at_1_per_μm_eV": 2.66, "onset_above_band_gap_eV": 0.16, "onset_of_direct_absorption_at_10_per_μm_eV": 2.91, "direct_absorption_at_589_nm_per_μm": 0, "efficiency_of_an_ideal_solar_cell_0.5_μm_thick_by_direct_absorption_percent": 9.0}, "structure": {"cell": {"a": 6.642, "b": 6.748, "c": 9.319, "beta": 109.3}, "sites": [["Rb", "2e", 0.1688, 0.25, 0.4112], ["Ba", "2e", 0.2805, 0.25, 0.9693], ["V", "2e", 0.6753, 0.25, 0.7859], ["S", "2e", 0.8378, 0.25, 0.0308], ["S", "2e", 0.8963, 0.25, 0.6641], ["S", "4f", 0.528, 0.0026, 0.2685]], "relaxed_in": "r²SCAN+rVV10", "starting_structure": "a calculated one from the Alexandria database"}, "ground_state": {"method": "r²SCAN+rVV10", "program": "dft", "energy_above_hull_meV_per_atom": 0, "magnetic_order": "none"}, "notes_on_the_results": {"notes": ["Every transition is moved up by 0.72 eV, which makes the least direct gap 2.58 eV, as in HSE06. The band gap in HSE06 is 2.50 eV, and without phonons nothing is absorbed between the two.", "The transition across r²SCAN+rVV10's least direct gap, at a point near k = (0.28, 0, −0.07), is forbidden or nearly so: its Kane energy 2|p|²/m is under 0.01 eV. The first transition at that point whose mean Kane energy is 1 eV or more lies 0.86 eV higher.", "Some polarisation reaches 1 per μm at 2.63 eV, and at 2.90 eV all of them do, a spread of 0.27 eV. The first polarisation lies along b and the last at 47° from c, 90° apart.", "Up to 10 eV, the mean ε₂, smoothed by 0.1 eV, has 5 peaks, of which the lowest in energy and the most prominent are 4.7 at 3.4 eV, 6.6 at 4.4 eV, 3.6 at 7.2 eV and 4.1 at 8.4 eV.", "The mean index rises by 0.2883 from 656 to 486 nm, for an Abbe number of 5.3, which doesn't count, since the crystal absorbs at or near those wavelengths.", "Sunlight (AM1.5G) offers 6.2 mA/cm² above the band gap of 2.50 eV, of which a film 500 nm thick on a mirror, with no reflection at its front, absorbs 4.5 by direct transitions. With only the radiative loss of a perfect absorber with that gap, a film's efficiency would be 9.0%."]}, "run_times": {"this_property": ["HSE06 single point with band energies (14 atoms, 24 k-points, bands at 6 k-points): 30 s on 16 vCPUs (Intel Xeon).", "r²SCAN+rVV10 single point with independent-particle optics (14 atoms, 54 k-points, 147 bands, k·p interpolation between the k-points): 1.9 min on 4 vCPUs (Intel Xeon).", "r²SCAN+rVV10 single point with independent-particle optics (14 atoms, 54 k-points, 1 k-point for the optics, 46 empty bands): 62 s on 4 vCPUs (Intel Xeon).", "Together these used 20 vCPU-minutes."]}}